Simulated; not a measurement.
{"material": "amorphous N₄₀Si₃₀B₁₅H₁₅ at 2.541 g/cm³", "nominal_atomic_percent": {"B": 15.0, "H": 15.0, "N": 40.0, "Si": 30.0}, "how_its_cells_were_made": "Learned potentials (NEPs) cooled 6 melts of about 113 atoms (starting temperature 3700 to 4000 K) at 8 to 8.8 K/ps, at the stated density. Of several coolings of each, the amorphous one of lowest energy was annealed by the learned potential PET-MAD. The amorphous ones were 6 from the NEP fitted to PBEsol. VASP, in r²SCAN+rVV10 without spin, then relaxed each glass's atoms at 0 K. Springs hindered gas molecules from forming while it was hot. The density is an input. So fast a quench leaves far more dangling bonds than a real film has, and the composition may really crystallise or unmix.", "cell": "Number 4 of 6. One cell's values scatter about the glass's.", "atoms_in_the_cell": {"B": 17, "H": 17, "N": 46, "Si": 34}, "structure": {"method": "A learned potential's quench, last relaxed in r²SCAN+rVV10 by our DFT code.", "cubic_cell_side_angstrom": 10.556, "positions_angstrom": {"B": [[3.3, 10.23, 4.08], [2.44, 9.34, 1.01], [5.42, 0.61, 2.97], [10.39, 5.32, 1.03], [3.41, 1.04, 0.27], [5.46, 5.12, 0.41], [2.67, 2.0, 7.08], [3.19, 5.93, 6.32], [6.92, 6.4, 10.46], [4.65, 6.02, 4.39], [9.05, 2.59, 7.16], [2.71, 7.53, 3.86], [10.14, 0.26, 6.46], [6.09, 6.25, 2.33], [7.4, 1.25, 7.91], [7.64, 1.35, 1.93], [5.22, 2.23, 7.82]], "H": [[3.81, 6.79, 6.92], [7.63, 8.19, 5.63], [0.5, 2.72, 10.06], [3.43, 10.45, 5.26], [8.39, 6.9, 3.68], [6.41, 8.35, 4.41], [8.23, 0.51, 8.3], [2.41, 8.8, 6.54], [7.98, 0.46, 10.02], [0.77, 0.96, 1.46], [0.87, 10.54, 8.19], [4.71, 5.06, 8.15], [10.24, 8.11, 2.78], [7.72, 3.22, 9.56], [7.96, 8.32, 8.6], [2.62, 3.92, 9.39], [0.78, 5.08, 8.76]], "N": [[7.35, 4.54, 5.8], [1.82, 6.36, 3.76], [3.87, 1.85, 7.83], [9.01, 0.89, 1.66], [2.53, 10.47, 0.1], [8.66, 6.7, 6.89], [10.39, 9.65, 10.47], [2.79, 2.3, 0.87], [4.09, 7.34, 4.15], [10.1, 1.65, 6.96], [2.82, 6.63, 9.16], [2.6, 2.48, 5.68], [0.24, 7.8, 5.55], [5.25, 6.43, 10.28], [10.54, 2.26, 3.88], [5.8, 5.58, 3.58], [0.54, 6.56, 0.4], [4.8, 1.85, 2.55], [4.9, 3.85, 0.29], [7.12, 2.53, 1.23], [0.54, 1.81, 9.63], [4.61, 10.02, 3.36], [10.1, 4.99, 5.05], [9.23, 4.01, 7.7], [4.82, 0.99, 0.14], [5.53, 3.14, 4.85], [3.94, 5.2, 5.35], [6.86, 0.51, 2.83], [5.67, 7.59, 2.06], [3.11, 8.06, 0.96], [9.24, 4.6, 0.4], [7.72, 2.14, 6.81], [2.73, 5.23, 1.15], [2.36, 0.82, 3.42], [2.87, 3.63, 3.36], [9.29, 9.65, 6.79], [1.8, 5.91, 6.59], [5.72, 7.49, 7.81], [0.29, 4.68, 2.31], [7.51, 5.8, 9.21], [2.22, 8.96, 3.92], [6.71, 5.4, 1.19], [0.75, 0.12, 5.56], [6.14, 1.38, 8.53], [0.2, 7.64, 8.42], [8.21, 4.03, 3.17]], "Si": [[1.31, 10.0, 2.66], [7.4, 7.05, 8.04], [3.16, 3.84, 0.19], [0.95, 1.47, 7.99], [5.26, 8.45, 3.52], [3.62, 10.52, 7.88], [4.52, 6.45, 8.61], [0.88, 0.46, 0.05], [3.79, 3.53, 4.87], [8.78, 10.21, 0.4], [9.88, 0.7, 3.18], [9.83, 8.0, 6.96], [8.53, 4.41, 9.27], [1.42, 9.07, 5.49], [1.37, 6.33, 8.24], [6.38, 3.17, 6.42], [5.4, 10.51, 9.37], [5.45, 2.34, 0.99], [9.92, 3.93, 3.63], [1.97, 4.99, 2.69], [0.79, 6.2, 5.17], [7.93, 4.05, 1.46], [8.88, 5.08, 6.35], [1.37, 1.59, 4.77], [3.14, 2.14, 2.54], [4.93, 8.13, 0.51], [8.74, 8.08, 2.83], [7.64, 9.6, 6.08], [5.7, 9.26, 7.43], [8.09, 7.99, 0.56], [8.0, 10.12, 3.86], [6.76, 4.27, 4.23], [10.2, 7.89, 10.09], [2.3, 6.67, 0.31]]}}, "density": {"method": "It's an input.", "g_per_cm3": 2.54}, "pressure": {"method": "The static pressure at that density, in r²SCAN+rVV10 by our DFT code.", "known_error": "It was within 1.5 GPa of VASP's in 19 films. It depends on the quench, and isn't a prediction of a deposited film's stress.", "gpa": -1.1}, "thermal_conductivity": {"method": "Calculated by the harmonic theory of Allen and Feldman, in r²SCAN+rVV10 without spin, by our plane-wave PAW DFT code. That relaxed the cell's atoms again at its volume, to 0.003 eV/Å, and found its force constants by perturbation theory, at 500 eV and the k-point (¼, ¼, ¼). They were interpolated to 4×4×4 wavevectors, with the long-ranged forces of the Born charges. A mode's diffusivity sums its couplings to the others by the heat flux, and we gave that sum's delta function a Gaussian's standard deviation of 1.8 meV, which is four spacings of the lower half of the modes. The modes have Bose–Einstein statistics, and the structure is frozen at every temperature. Anharmonicity, the long free paths of sound waves, any electrons' heat and a film's interfaces are left out.", "known_error": "It failed its check, and can read far too low. For 17 films of silicon nitride, silicon and carbon at room temperature, it gave a median 0.7 of the measured value, and 0.4 to 1.0 for eight in ten. It told them apart no better than one constant does. Hydrogenated silicon came out at a third of the measured value, and a bulk diamond-like carbon at under a tenth. Three carbon films read 0.8 to 1.5 at room temperature, and 0.4 to 0.9 at 100 K.", "cautions": ["Some of these results are doubtful; see the notes after them."], "at_300_k_w_per_m_k": 1.06, "along_x_y_and_z_at_300_k_w_per_m_k": [1.16, 1.07, 0.949], "by_temperature_w_per_m_k": {"100 K": 0.411, "150 K": 0.642, "200 K": 0.821, "250 K": 0.957, "300 K": 1.06, "400 K": 1.2, "500 K": 1.28, "600 K": 1.34}, "notes_on_the_results": {"cautions": ["In this cell, halving or doubling the Gaussian changes the value at 100 K by 14%."]}}, "dielectric_response": {"method": "Perturbation theory in r²SCAN+rVV10 by our DFT code, on a shifted 2×2×2 mesh, with the ions' part from the harmonic modes at Γ. One soft mode can dominate that part in a cell.", "known_error": "These weren't checked against measurements, and defect levels in a quenched cell's gap can inflate them. In 16 cells the electronic constant was a median 7% above that of a method in VASP, and the static one 11%.", "electronic_dielectric_constant": 5.24, "static_dielectric_constant": 8.67, "mean_born_charges_e": {"B": 1.89, "H": -0.44, "N": -2.48, "Si": 2.63}}, "run_times": ["r²SCAN+rVV10 relaxation, perturbation theory with a field and Allen–Feldman sums in our DFT code (114 atoms): 622 s on 16 vCPUs (AMD EPYC)."]}